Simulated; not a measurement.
{"formula": "Li2ThSnCl8", "space_group": "P-1", "property": "Bader charges", "method": {"name": "r²SCAN+rVV10, with Bader's analysis of the density", "program": "our DFT code", "known_error": "In our tests on over 100 crystals, our DFT code's and VASP's mean charges of an element differed by 0.01 e in the median, and by about 0.3 e at most, in perchlorates, where our DFT code's match a calculation with all the electrons."}, "notes": ["Sites are numbered by element in the order of the structure's list, and are given only where an element's atoms differ by 0.05 e or more.", "A Bader charge is not an oxidation state: in a salt it's usually smaller, and in an alloy it also counts how the atoms share the space.", "Our own script averages the atoms' charges, and gives any maximum of the density on a bond between two like atoms of a non-metal or metalloid to those atoms.", "The values leave out spin–orbit coupling.", "The remaining notes are on the crystal's structure and ground state.", "The gap of a halide in r²SCAN+rVV10 is typically 25 to 35% too narrow, by our tests."], "values": {"mean_charges_e": {"Li": 0.9, "Th": 2.62, "Sn": 1.38, "Cl": -0.73}, "charges_of_unlike_sites_e": {"Cl1": -0.66, "Cl2": -0.72, "Cl3": -0.72, "Cl4": -0.8}, "mean_basin_volumes_Å3": {"Li": 3.7, "Th": 20.2, "Sn": 22.5, "Cl": 34.6}}, "structure": {"cell": {"a": 6.309, "b": 6.535, "c": 8.562, "alpha": 72.21, "beta": 90.04, "gamma": 78.61}, "sites": [["Li", "2i", 0.4535, 0.363, 0.6716], ["Th", "1a", 0, 0, 0], ["Sn", "1b", 0, 0, 0.5], ["Cl", "2i", 0.1088, 0.2382, 0.1817], ["Cl", "2i", 0.1011, 0.2592, 0.7024], ["Cl", "2i", 0.3952, 0.7465, 0.0572], ["Cl", "2i", 0.4122, 0.7403, 0.5533]], "relaxed_in": "r²SCAN+rVV10", "starting_structure": "a calculated one from the Alexandria database"}, "ground_state": {"method": "r²SCAN+rVV10", "program": "our DFT code", "energy_above_hull_meV_per_atom": 83, "magnetic_order": "none"}, "run_times": {"this_property": ["Our DFT code, r²SCAN+rVV10 single point with Bader charges (12 atoms, 120 k-points): 17 s on 16 vCPUs (Intel Xeon)."]}}